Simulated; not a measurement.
{"formula": "Cs2SnCl6", "space_group": "Fm-3m", "property": "Seebeck coefficient against doping and temperature", "of": {"carriers": "electrons"}, "method": {"name": "Boltzmann equation at a constant relaxation time, on HSE06's bands with spin–orbit coupling, as our own script fitted them to its levels and r²SCAN's", "program": "The DFT code and BoltzTraP2 26.3.1", "known_error": "In our only tests with gaps over 1 eV in r²SCAN, on three oxides and TiCoSb, whose gaps reach 2.2 eV, it fell short of all 14 measured coefficients, typically by a third."}, "notes": ["BoltzTraP2 interpolated the bands from 40 k-points that symmetry leaves distinct, and misses further points near the edges by about 2 meV.", "Each mass is that of one parabolic band with as many electrons and the same conductivity or Seebeck coefficient.", "While one sign of carrier conducts, the coefficient depends on how the relaxation time changes with energy, and not on its length. The second set of values has scattering in proportion to the density of states, which in doped crystals missed measurements by more, nearly always falling short, and sometimes had the wrong sign.", "The highest power factor is sought among the dopings of 10¹⁷ to 10²¹ per cm³ that give the coefficient the carriers' own sign, and leave the Fermi level within 0.5 eV of the gap.", "Doping only moves the Fermi level in the static crystal's bands, which is crude at 10²¹ per cm³. Phonon drag and polarons are left out, and whether the crystal can be so doped or so heated isn't calculated.", "The remaining notes are on the crystal's structure and ground state.", "The gap of a halide in r²SCAN+rVV10 is typically 25 to 35% too narrow, by our tests."], "caution": "Some of these results are doubtful; see the notes after them.", "structure": {"cell": {"a": 10.284}, "sites": [["Cs", "8c", 0.25, 0.25, 0.25], ["Sn", "4a", 0, 0, 0], ["Cl", "24e", 0.2384, 0, 0]], "relaxed_in": "r²SCAN+rVV10", "starting_structure": "a measured one from the Crystallography Open Database"}, "values": {"net_doping_per_cm3": [1e+18, 1e+19, 1e+20, 1e+21], "seebeck_coefficient_microvolt_per_K": {"300 K": [-412, -221, -74, null], "600 K": [-504, -308, -132, null], "900 K": [-558, -361, -176, null]}, "seebeck_coefficient_with_scattering_by_density_of_states_microvolt_per_K": {"300 K": [-360, -174, -44, null], "600 K": [-450, -256, -88, null], "900 K": [-501, -305, -123, null]}, "conductivity_over_relaxation_time_1e18_per_ohm_m_s": {"300 K": [0.051, 0.51, 4.7, null], "600 K": [0.048, 0.48, 4.5, null], "900 K": [0.045, 0.45, 4.2, null]}, "fermi_level_above_the_conduction_band_bottom_eV": {"300 K": [-0.06, 0.01, 0.14, null], "600 K": [-0.17, -0.05, 0.12, null], "900 K": [-0.31, -0.13, 0.09, null]}, "conductivity_mass_in_electron_masses": {"300 K": [0.55, 0.56, 0.6, null], "600 K": [0.59, 0.59, 0.63, null], "900 K": [0.63, 0.63, 0.67, null]}, "seebeck_mass_in_electron_masses": {"300 K": [0.53, 0.53, 0.55, null], "600 K": [0.54, 0.54, 0.55, null], "900 K": [0.55, 0.55, 0.56, null]}, "highest_power_factor_over_relaxation_time_1e10_W_per_m_K2_s": {"300 K": 2.9, "600 K": 7.9, "900 K": 13}, "doping_at_that_power_factor_per_cm3": {"300 K": 3e+19, "600 K": 9e+19, "900 K": 2e+20}, "seebeck_coefficient_at_that_power_factor_microvolt_per_K": {"300 K": -137, "600 K": -140, "900 K": -146}, "gap_of_these_bands_eV": 3.92}, "ground_state": {"method": "r²SCAN+rVV10", "program": "dft", "energy_above_hull_meV_per_atom": 0, "magnetic_order": "none"}, "notes_on_the_results": {"notes": ["The bands are r²SCAN's, corrected by a fit to HSE06's own levels at 41 k-points. Near the edges the fit misses a point that is left out of it by about 7 meV, on average.", "The bands have a gap of 3.92 eV, against a gap of 3.07 eV in r²SCAN with spin–orbit coupling.", "Within 0.3 eV of their bottom, the conduction bands have minima at Γ (one valley).", "A null Seebeck coefficient at one doping is where the Fermi level would lie over 0.5 eV beyond the gap, which wasn't calculated."]}, "run_times": {"this_property": ["r²SCAN single point, 2 runs (9 atoms): 5 s (5×5×5 k-mesh) and 6 s (4×4×4 k-mesh) on 4 vCPUs (AMD EPYC).", "r²SCAN single point with band energies, 2 runs (9 atoms, 4×4×4 k-mesh): 7 s (bands at 2 k-points) and 10 s (bands at 20 k-points) on 4 vCPUs (AMD EPYC).", "r²SCAN+SOC single point with band energies, 2 runs (9 atoms, 4×4×4 k-mesh): 8 s (bands at 10 k-points) and 16 s (bands at 51 k-points) on 16 vCPUs (AMD EPYC).", "r²SCAN+SOC single point with band energies, 2 runs (9 atoms, 4×4×4 k-mesh): 14 s (bands at 7 k-points) and 14 s (bands at 3 k-points) on 4 vCPUs (AMD EPYC).", "Gaussian-process model of a hybrid's correction to the bands, 3 runs: 1 to 2 s each on 4 vCPUs (AMD EPYC), summing to 5 s.", "HSE06+SOC single point with band energies, 2 runs (9 atoms, 16 k-points, light settings): 39 s (bands at 10 k-points) and 81 s (bands at 28 k-points) on 16 vCPUs (AMD EPYC).", "BoltzTraP2, band interpolation and Boltzmann transport (9 atoms, 12 bands, 40 irreducible k-points): 5 s on 4 vCPUs (AMD EPYC).", "BoltzTraP2, band interpolation and search for valleys (9 atoms, 12 bands, 40 irreducible k-points): 2 s on 4 vCPUs (AMD EPYC).", "Together these used 43 vCPU-minutes."]}}